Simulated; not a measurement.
{"subject": "Diffusion of one Ag adatom on Ni(111)", "series": ["Adatoms on Ni(111), in which the adatom changes", "Ag adatoms on metals' close-packed faces, in which the substrate's metal changes"], "substrate": "The cell has Ni₆₄ and one adatom, in 10.05 × 10.05 Å at 60°, and is 22.0 Å high. It was cut from the fcc crystal (a = 3.554 Å in RPBE), with close-packed rows along x, and its lowest 32 atoms are held. In RPBE the slab's moments of over 0.3 μB are all parallel. The clean slab was relaxed in each semilocal method, also from one random shake, which found nothing lower by over 0.02 eV. No other reconstruction was tried, whatever the real face does.", "method": {"RPBE": "Plane-wave PAW in the DFT code, with a cutoff of 420 eV (the middle of a smooth one), 3 × 3 k-points centred on Γ, Gaussian smearing of 0.15 eV extrapolated to zero, and a dipole correction. Spin is collinear, with a free moment. Each site and saddle is converged to 0.03 eV/Å on DFT's own forces, and each saddle's DFT curvature along its path is negative or nearly zero, unless a doubt says otherwise. Forces had an SCF tolerance of 1e-6 eV an atom, which is looser than the default. Each energy had the default, and the program's search for lower electronic states. In a magnetic slab that search keeps the order of the slab's moments.", "r²SCAN+rVV10": "Converged in the same way at its own lattice constant (-2.5%), with a cutoff of 510 eV. Its points began at RPBE's, and it had no search of its own for other sites or paths.", "search": "The learned potential PET-OMat-S v1.0.0, corrected to this case's 9 RPBE points, proposed the structures. From 6 unlike places it found 2 sites and traced 1 path between sites, and 4 exchanges with one surface atom, of which DFT followed the lowest if it came within about 0.6 eV of the hops. Every energy here is DFT's, but which sites a saddle joins, and the stability of each point in other directions, rest on that corrected potential. An exchange that DFT didn't follow can still end far below the adatom's lowest site.", "left_out": "The energies have no zero-point or thermal part, and no spin–orbit coupling. The cell is neutral, and the surface has no defects but those named."}, "known_errors": ["Against 87 measured barriers on flat faces, mostly of metals, r²SCAN+rVV10's median error is 26% (0.08 eV), more often too high than too low, which misses our mark of 20%. Between cases that share an adatom or a substrate and differ by over 0.1 eV, it has the right order in 169 of 186 pairs, with a mean error of 47% of the mean difference. The measurements have errors too, and those of different laboratories sometimes differ severalfold. On the 67 that all three have, the median errors are 25% in r²SCAN+rVV10, 26% in PBEsol and 19% in RPBE.", "Against 26 measured adsorption energies of metal atoms, nearly all on metals, r²SCAN+rVV10's median error is 26% (0.53 eV; always guessing the measured median gives 15%), and it binds too strongly in 21. That misses our mark of 10%.", "A harder search from other starts, begun on another potential, was made for 24 random cases of this sort. It changed none of 31 barriers by over 0.03 eV, and 2 more had a value in only one of the searches. Rearranged structures are only met by chance, and it met one over 0.1 eV below the usual search's lowest in 1 of those cases. In one its lowest site was 1.6 eV (20%) higher.", "In 15 random cases on flat metals, two more layers with a finer k-mesh and more vacuum changed barriers by a mean of 0.01 eV (2% of their mean size) and at most 0.03 eV, and adsorption energies by a mean of 0.04 eV (1% or less of their mean size) and at most 0.14 eV. In 1 case the larger cell gave no barrier. In one more the two cells' lowest sites were unlike structures, 2.8 eV apart.", "In 11 random cases on flat metals, a wider cell changed barriers by a mean of 0.01 eV (3% of their mean size) and at most 0.07 eV, and adsorption energies by a mean of 0.04 eV (1% of their mean size) and at most 0.11 eV. In one more the two cells' lowest sites were unlike structures, 1.1 eV apart."], "meanings": "An adsorption energy is from the clean slab and the free atom, and is negative where the atom binds. A barrier for hopping is the highest saddle on the lowest route that was found from the adatom's lowest site to a copy of it, less that site's energy. A structure counts as rearranged, and not as a site, if an atom of the slab has left its place, or if the adatom lies over 2 Å below where it would touch the slab from above (by covalent radii).", "energies_eV": {"barrier for hopping, in the easiest direction": {"RPBE": 0.043, "r²SCAN+rVV10": 0.057}, "adsorption energy": {"RPBE": -1.971, "r²SCAN+rVV10": -2.819}}, "rates_per_second": {"about": "At 25, 100, 250 and 400 °C, for crossing one copy of that saddle from the site that its barrier counts from, by transition-state theory with no tunnelling or recrossing. Every method takes RPBE's prefactors, which treat the adatom alone, on a held slab, as a quantum harmonic oscillator. The prefactors haven't been checked against measurements, and an error of 0.1 eV in a barrier changes a rate 49-fold at 25 °C and 5.6-fold at 400 °C.", "hopping, in the easiest direction": {"prefactor": "1.0e12, 1.0e12, 1.0e12, 1.0e12 (from vibrations of 1.4, 1.4 and 3.7 THz at the site, and 1.8 and 3.7 THz across the saddle)", "RPBE": "1.9e11, 2.7e11, 3.9e11, 4.9e11", "r²SCAN+rVV10": "1.1e11, 1.7e11, 2.9e11, 3.8e11"}}, "routes_in_RPBE": {"barrier for hopping, in the easiest direction": "Routes of this height span the whole plane. On the corrected potential one of them has 2 moves, of 1.5 and 1.5 Å, and advances by (2.5, 0.0) Å."}, "sites_and_saddles_in_RPBE": {"lowest site": {"place": "an fcc hollow (above no atom of the second layer)", "nearest_neighbours_A": "3 Ni at 2.63", "height_over_the_clean_slab's_outermost_atom_A": 2.17, "most_displaced_atom_of_the_slab": "Ni, by 0.03 Å", "adatom's_Bader_charge_e": 0.05, "adatom's_Hirshfeld_moment_muB_along_the_top_layer's": 0.0, "change_in_the_work_function_eV": -0.53, "atoms_around_the_adatom_A": "Ag 0.00 0.00 0.00; Ni -1.28 -0.74 -2.18; Ni 0.00 1.48 -2.18; Ni 1.28 -0.74 -2.18; Ni -2.51 1.45 -2.16; Ni 0.00 -2.90 -2.16; Ni 2.52 1.45 -2.16"}, "saddle of the hop": {"energy_over_the_lowest_site_eV": 0.043, "place": "a bridge", "nearest_neighbours_A": "2 Ni at 2.57, 1 Ni at 3.01, 1 Ni at 3.07", "height_over_the_clean_slab's_outermost_atom_A": 2.18, "most_displaced_atom_of_the_slab": "Ni, by 0.05 Å", "adatom's_Bader_charge_e": 0.06, "adatom's_Hirshfeld_moment_muB_along_the_top_layer's": 0.0, "change_in_the_work_function_eV": -0.53, "adatom's_rough_share_of_the_motion_along_the_path": 0.99, "atoms_around_the_adatom_A": "Ag 0.00 0.00 0.00; Ni -1.30 0.04 -2.22; Ni 1.30 0.04 -2.22; Ni 0.00 -2.11 -2.14; Ni 0.00 2.20 -2.14; Ni -2.52 -2.14 -2.18; Ni 2.52 -2.14 -2.18; Ni 2.52 2.22 -2.18; Ni -2.52 2.22 -2.18"}, "other site 1": {"energy_over_the_lowest_site_eV": 0.011, "place": "an hcp hollow (above an atom of the second layer)", "nearest_neighbours_A": "3 Ni at 2.63", "height_over_the_clean_slab's_outermost_atom_A": 2.18, "most_displaced_atom_of_the_slab": "Ni, by 0.02 Å", "adatom's_Bader_charge_e": 0.06, "adatom's_Hirshfeld_moment_muB_along_the_top_layer's": 0.0, "change_in_the_work_function_eV": -0.53, "atoms_around_the_adatom_A": "Ag 0.00 0.00 0.00; Ni -1.27 0.73 -2.19; Ni 1.27 0.73 -2.19; Ni 0.00 -1.47 -2.18; Ni 0.00 2.90 -2.17; Ni -2.51 -1.45 -2.17; Ni 2.52 -1.45 -2.17"}}, "clean_surface": {"work_function_eV": {"RPBE": 4.86, "r²SCAN+rVV10": 4.98}, "top_layer's_d_band_centre_from_the_Fermi_level_eV": {"RPBE": {"Ni": -1.41}}, "largest_Hirshfeld_moment_of_an_atom_muB": {"RPBE": 0.71, "r²SCAN+rVV10": 0.84}}, "free_atom": {"moment_muB": {"RPBE": 1.0, "r²SCAN+rVV10": 1.0}}, "run_times": ["r²SCAN+rVV10 relaxation of a bulk metal in the DFT code (1 atoms): 9 s on 8 vCPUs (AMD EPYC).", "r²SCAN+rVV10 relaxation of a clean slab (64 atoms): 390 s on 16 vCPUs (AMD EPYC).", "RPBE relaxation of a bulk metal in the DFT code (1 atoms): 8 s on 8 vCPUs (AMD EPYC).", "RPBE relaxation of a clean slab, 2 runs (64 atoms): 31 to 157 s each on 16 vCPUs (AMD EPYC).", "search for sites and paths on the learned potential PET-OMat-S v1.0.0 (65 atoms): 84 s on 8 vCPUs (AMD EPYC).", "RPBE single points that steer the search in the DFT code, 3 runs (65 atoms): 63 to 206 s each on 16 vCPUs (AMD EPYC, AMD EPYC 9755, Intel Xeon).", "search for sites and paths on the learned potential PET-OMat-S v1.0.0, corrected to the DFT points so far, 2 runs (65 atoms): 99 to 127 s each on 8 vCPUs (AMD EPYC, Intel Xeon).", "RPBE points that settle a minimum, and its search for lower states, in the DFT code, 2 runs (65 atoms): 180 s each on 16 vCPUs (Intel Xeon).", "RPBE points that settle a saddle, and its search for lower states, in the DFT code (65 atoms): 232 s on 16 vCPUs (Intel Xeon).", "RPBE single point of a clean slab, with the search for lower states, in the DFT code (64 atoms): 146 s on 16 vCPUs (AMD EPYC).", "RPBE states of a free atom in the DFT code (1 atoms): 10 s on 8 vCPUs (AMD EPYC).", "RPBE single points for the adatom's vibrations in the DFT code, 2 runs (65 atoms): 231 to 259 s each on 16 vCPUs (AMD EPYC, Intel Xeon).", "r²SCAN+rVV10 single point of a clean slab, with the search for lower states, in the DFT code (64 atoms): 299 s on 16 vCPUs (AMD EPYC).", "r²SCAN+rVV10 states of a free atom in the DFT code (1 atoms): 31 s on 8 vCPUs (AMD EPYC).", "r²SCAN+rVV10 points that settle a minimum, and its search for lower states, in the DFT code, 2 runs (65 atoms): 452 to 568 s each on 16 vCPUs (Intel Xeon).", "r²SCAN+rVV10 points that settle a saddle, and its search for lower states, in the DFT code (65 atoms): 797 s on 16 vCPUs (Intel Xeon)."]}